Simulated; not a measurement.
{"formula": "UPd2Ga", "space_group": "Pnma", "property": "magnetic ground state among collinear orders", "method": {"name": "r²SCAN", "program": "dft", "known_error": "On compounds of Ce, Yb and the actinides in our tests, it told rightly whether a magnet has a net moment or is an antiferromagnet in 29 of 41, and gave moments to 30 of 43 that have no magnetic order. Its competing phases and elements may have used any of our builds. Put on one zero, their energies agreed within 0.13 meV per atom in nine of ten, but about one magnetic run in fifty ended in another state."}, "notes": ["The moments are spins alone, and a site's is that within a sphere whose radius is about 0.4 of its atom's shortest bond.", "The values with spin–orbit coupling rest on a further run, with no atom moved and the spins started along c. All the others leave it out. A small change in an actinide's spin doesn't show that the coupling matters little.", "A partly filled 5f shell has several states in r²SCAN, and a calculation can end in one that is up to 0.1 eV per atom above the lowest, with another gap and another ranking of the magnetic orders. In our tests, r²SCAN's volumes for metals with moments on uranium ran from 4% too small to 7% too large.", "The moments on uranium are the spins alone, without the orbital moment, which opposes the spin and is usually as large or larger. The real moments on uranium, and their order, may be quite different, and in many such metals they vanish.", "DFT can miss strong correlation in the 5f bands of uranium, so the real states at the Fermi level may be quite different.", "r²SCAN can give a metal moments that are too large, or that the real one lacks, and can choose the wrong order."], "caution": "Some of these results are doubtful; see the notes after them.", "structure": {"cell": {"a": 7.459, "b": 7.079, "c": 5.701}, "sites": [["U", "4c", 0.0332, 0.25, 0.1493], ["Pd", "8d", 0.1817, 0.052, 0.5794], ["Ga", "4c", 0.3833, 0.25, 0.8443]], "relaxed_in": "r²SCAN", "starting_structure": "a calculated one from the Materials Project"}, "values": {"magnetic_order": "antiferromagnetic", "kind_of_order_is_decided_in_this_method": true, "net_moment_μB_per_formula_unit": 0.0, "site_moments_μB": {"U": [2.46, -2.46]}, "with_spin_orbit": {"sizes_of_spin_moments_μB": {"U": 2.27}}, "without_it_on_the_same_k_points": {"sizes_of_spin_moments_μB": {"U": 2.46}}, "list_of_orders": [{"order": "the ground state's order (spins opposed in none of the U–U pairs at 3.91 Å, half at 3.94 Å and all at 5.70 Å)", "energy_meV_per_magnetic_atom": -9.2}, {"order": "spins opposed in half of the U–U pairs at 3.91 Å, half at 3.94 Å and all at 5.70 Å", "energy_meV_per_magnetic_atom": -8.3}, {"order": "spins opposed in all of the U–U pairs at 3.91 Å, half at 3.94 Å and all at 5.70 Å", "energy_meV_per_magnetic_atom": -7.0}, {"order": "spins opposed in half of the U–U pairs at 3.91 Å, none at 3.94 Å and all at 5.70 Å", "energy_meV_per_magnetic_atom": -5.8}, {"order": "parallel spins", "energy_meV_per_magnetic_atom": 0}]}, "ground_state": {"method": "r²SCAN", "program": "dft", "energy_above_hull_meV_per_atom": 2}, "notes_on_the_results": {"notes": ["By their coarse meshes of k-points, the list's energies can be several meV off.", "Spins are parallel out to 3.90 Å, and opposed in half of the U–U pairs at 3.96 Å and in half at 5.36 Å.", "This is the lowest state found from 14 collinear starts. The list's distances and energies, per U, are from rougher runs with fewer k-points, on the structure relaxed from parallel spins. With the two compared states relaxed and with the full k-points, this state lies 10.2 meV per U below parallel spins. The list leaves out further states, from −1.4 up.", "In its magnetic order, a distortion shifts atoms by up to 0.02 Å, which is averaged out in the structure that is given.", "Spin–orbit coupling takes the ground state's density of states at the Fermi level from 0.56 to 0.72 per eV per atom. So large a change may come from a sharp peak, and is then unreliable."]}}